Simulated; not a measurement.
{"formula": "K3CdH5", "space_group": "I4/mcm", "property": "spin–orbit splittings at the band edges", "method": {"name": "r²SCAN with spin–orbit coupling", "program": "dft", "known_error": "In our tests on 11 semiconductors with no atom heavier than tellurium, r²SCAN's split-off energies were typically 5% under the measured ones (in Carrier and Wei, arXiv:cond-mat/0403409), while its gaps are usually too narrow, and its spin splittings have had only one test against measurement (Sakano et al., arXiv:1205.3005)."}, "notes": ["The bands, and so the gap, were made self-consistent with spin–orbit coupling, with no atom moved.", "The crystal has an inversion, which with time reversal keeps every level twofold, so no band's spins are split.", "Coordinates of k are in the reciprocal axes of the conventional cell.", "The remaining notes are on the crystal's structure and ground state.", "The gap in r²SCAN is typically 20 to 30% too narrow, by our tests."], "structure": {"cell": {"a": 7.592, "c": 11.686}, "sites": [["K", "4a", 0, 0, 0.25], ["K", "8h", 0.1798, 0.6798, 0], ["Cd", "4b", 0, 0.5, 0.25], ["H", "4c", 0, 0, 0], ["H", "16l", 0.1345, 0.6345, 0.3449]], "relaxed_in": "r²SCAN", "starting_structure": "a calculated one from the Alexandria database"}, "values": {"r²SCAN_gap_without_the_coupling_eV": 3.95, "r²SCAN_gap_with_the_coupling_eV": 3.95, "valence_top_at": "Γ", "conduction_bottom_at": "near k = (0.29, 0, 0)", "valence_spin_splitting_meV": 0, "valence_spin_splitting_coefficient_α_eV_Å": 0, "conduction_spin_splitting_meV": 0, "conduction_spin_splitting_coefficient_α_eV_Å": 0}, "ground_state": {"method": "r²SCAN", "program": "dft", "energy_above_hull_meV_per_atom": 0, "magnetic_order": "none"}, "notes_on_the_results": {"notes": ["Without the coupling, neither edge is a threefold level that lies clear of the other bands, so no split-off energy is given."]}, "run_times": {"this_property": ["r²SCAN+SOC single point with band energies (18 atoms, 3×3×3 k-mesh, with a search for the band edges over many further k-points): 14 s on 16 vCPUs (Intel Xeon)."]}}